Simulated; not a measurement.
{"formula": "Ta4W3Cr", "space_group": "P4/mmm", "property": "optical response and colour of a metal", "method": {"name": "r²SCAN", "program": "dft", "known_error": "In our tests on 21 metals, its reflectance near 633 nm missed the measured one by 4 percentage points in the median, but by 19 to 28 in copper, TiN and AuAl₂, and in an earlier test by 38 in VN."}, "notes": ["The spectrum is that of independent particles, without local fields or spin–orbit coupling. The free electrons' damping isn't calculated, but taken as 0.1 eV. The transitions between bands are smeared by 0.1 eV, and their lifetimes, which would smooth peaks and dips, are left out.", "A reflectance is a flat surface's at normal incidence, and the colour is that of its mirror reflection in daylight. They and ε are means over polarisations. The film is free-standing and has that mean ε, and the sunlight is AM1.5G. The sphere is far smaller than the wavelength, and a value for a range is a mean over photon energy.", "These are the figures of the magnetic order that is given, and can change much with that order. The plasma energy and colour can be far off if the moments are false.", "The lowest plasmon is taken as the first energy at which ε₁ rises through zero with an ε₂ under 2, or under 5 if that zero is sharp. The strongest peak of energy loss can lie far higher. Over 8 eV ε₁ often grazes zero, so the plasmon can be many eV wide, and another zero could have counted. Its energy hasn't been tested against measurement.", "The remaining notes are on the crystal's structure and ground state.", "r²SCAN puts the magnetic metals Cr, Fe and Co too low in energy beside many of their compounds, so one that has been made can seem unstable, most of all where that element is among its competing phases.", "r²SCAN can give a metal moments that are too large, or that the real one lacks, and can choose the wrong order."], "values": {"unscreened_plasma_energy_of_free_electrons_eV": 6.72, "least_unscreened_plasma_energy_over_polarisations_eV": 5.79, "polarisation_of_plasmon_and_onset": "across c", "lowest_plasmon_eV": 23.81, "interband_onset_eV": null, "reflectance_percent": {"450 nm": 50, "550 nm": 48, "633 nm": 52, "650 nm": 53}, "permittivity_at_633_nm": {"ε1": -0.91, "ε2": 17}, "interband_ε2": {"0.5 eV": 54, "0.75 eV": 26, "1 eV": 25, "1.25 eV": 26, "1.5 eV": 19, "2 eV": 16, "3 eV": 19, "5 eV": 21}, "plasmonic_quality_−ε1/ε2_at_633_nm": 0.05, "colour_CIELAB": {"L*": 76, "a*": 3, "b*": -1, "C*": 3}, "sunlight_absorbed_by_an_opaque_piece_percent": 37, "daylight_through_a_10_nm_film_percent": 26, "width_of_hyperbolic_range_eV": 0.0, "absorption_of_a_small_sphere_in_water_um2_per_um3": {"400 to 700 nm": 13, "700 to 1350 nm": 5.2}, "mean_interband_ε2_from_800_to_2500_nm": 27}, "structure": {"cell": {"a": 3.199, "c": 12.789}, "sites": [["Ta", "2g", 0, 0, 0.1273], ["Ta", "2g", 0, 0, 0.381], ["W", "1c", 0.5, 0.5, 0], ["W", "2h", 0.5, 0.5, 0.2544], ["Cr", "1d", 0.5, 0.5, 0.5]], "relaxed_in": "r²SCAN", "starting_structure": "a calculated one from the Alexandria database"}, "ground_state": {"method": "r²SCAN", "program": "dft", "energy_above_hull_meV_per_atom": 46, "magnetic_order": "ferromagnetic"}, "notes_on_the_results": {"notes": ["The free electrons' plasma energy is 6.72 eV (7.1 across c and 5.8 along c). The plasmon is given for light polarised across c, where the crystal conducts best. That polarisation's ε₁ first rises through zero at 2.01 eV, but with an ε₂ of 18 that is too damped to count as a plasmon. The lowest zero that is sharp, or has little loss, is the plasmon at 23.81 eV.", "Up to 8 eV, the mean ε₂ of the transitions between bands has a local peak of 21 at 5.0 eV. For light polarised across c, the ε₂ of the transitions between bands is already over 1 at 0.3 eV, the lowest energy that is looked at, so no onset is given. A clear window, in which it stays under 1 just above the plasmon, is looked for only where the plasmon lies under 5 eV.", "Between 0.5 and 5 eV, a small sphere of it in water absorbs with its most prominent peak at 4.16 eV, where its cross-section for each volume is 29 μm² per μm³ and ε is 1.4 + 14i for the polarisation that absorbs most. The sphere's plasmon needs ε₁ near −3.5 and a small ε₂.", "From 3.76 eV to 3.91 eV, ε₁ is negative for one polarisation and positive for another, and that is the widest of several such stretches. But to count as hyperbolic it has to be larger in size than ε₂ in both, and no such range is 0.05 eV wide. Within that stretch it comes nearest at 3.84 eV, where ε is 0.24 + 15i across c and −0.10 + 16i along c."]}, "run_times": {"this_property": ["r²SCAN single point with independent-particle optics (8 atoms, 1,024 k-points, 136 bands, k·p interpolation between the k-points, spin-polarised): 97 s on 16 vCPUs (AMD EPYC)."]}}